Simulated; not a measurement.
{"formula": "Zr4PN3", "space_group": "P6_3/mmc", "property": "Bader charges", "method": {"name": "r²SCAN, with Bader's analysis of the density", "program": "our DFT code", "known_error": "In our tests on over 100 crystals, our DFT code's and VASP's mean charges of an element differed by 0.01 e in the median, and by about 0.3 e at most, in perchlorates, where our DFT code's match a calculation with all the electrons."}, "notes": ["Sites are numbered by element in the order of the structure's list, and are given only where an element's atoms differ by 0.05 e or more.", "A Bader charge is not an oxidation state: in a salt it's usually smaller, and in an alloy it also counts how the atoms share the space.", "Our own script averages the atoms' charges, and gives any maximum of the density on a bond between two like atoms of a non-metal or metalloid to those atoms.", "Electrons between the atoms, as in an electride, count as an atom's unless the density has a maximum there."], "structure": {"cell": {"a": 3.322, "c": 22.679}, "sites": [["Zr", "4e", 0, 0, 0.1707], ["Zr", "4f", "1/3", "2/3", 0.0595], ["P", "2c", "1/3", "2/3", 0.25], ["N", "2a", 0, 0, 0], ["N", "4f", "1/3", "2/3", 0.6131]], "relaxed_in": "r²SCAN", "starting_structure": "a calculated one from the Open Quantum Materials Database"}, "values": {"mean_charges_e": {"Zr": 1.88, "P": -1.61, "N": -1.96}, "charges_of_unlike_sites_e": {"Zr1": 1.74, "Zr2": 2.02}, "mean_basin_volumes_Å3": {"Zr": 12.1, "P": 20.9, "N": 13.0}}, "ground_state": {"method": "r²SCAN", "program": "our DFT code", "energy_above_hull_meV_per_atom": 85, "magnetic_order": "none"}, "run_times": {"this_property": ["Our DFT code, r²SCAN single point with Bader charges (16 atoms, 675 k-points): 11 s on 16 vCPUs (Intel Xeon)."]}}